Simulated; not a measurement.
{"formula": "Ti", "space_group": "Fm-3m", "property": "magnetic ground state among collinear orders", "method": {"name": "r²SCAN", "program": "dft", "known_error": "On metals with no moment on V to Ni or in an f shell in our tests, it told rightly whether a magnet has a net moment or is an antiferromagnet in 4 of 7, gave moments to 7 of 18 that have no magnetic order, and made weak magnets' moments several times too large. Its competing phases and elements may have used any of our builds. Put on one zero, their energies agreed within 0.13 meV per atom in nine of ten, but about one magnetic run in fifty ended in another state."}, "notes": ["The moments are spins alone, and a site's is that within a sphere whose radius is about 0.4 of its atom's shortest bond.", "A real form can lie above another if it is made at high pressure or temperature. DFT can also misrank two forms, as r²SCAN puts rutile above anatase, and hcp Co above bcc."], "caution": "Some of these results are doubtful; see the notes after them.", "structure": {"cell": {"a": 4.118}, "sites": [["Ti", "4a", 0, 0, 0]], "relaxed_in": "r²SCAN", "starting_structure": "a calculated one from the Open Quantum Materials Database"}, "values": {"magnetic_order": "antiferromagnetic", "kind_of_order_is_decided_in_this_method": false, "net_moment_μB_per_formula_unit": 0.0, "site_moments_μB": {"Ti": [0.37, -0.37]}, "list_of_orders": [{"order": "the ground state's order (spins opposed in half of the Ti–Ti pairs at 2.91 Å)", "energy_meV_per_magnetic_atom": -1.3}, {"order": "no moments", "energy_meV_per_magnetic_atom": 0}]}, "ground_state": {"method": "r²SCAN", "program": "dft", "energy_above_hull_meV_per_atom": 92}, "notes_on_the_results": {"notes": ["By their coarse meshes of k-points, the list's energies can be several meV off.", "The crystal lies 92 meV per atom above another structure of this formula, one from the Materials Project in space group P6/mmm.", "The magnetic order is undecided, since the lowest states are too close to rank with confidence. The values are for one of them. Spins are opposed in half of the Ti–Ti pairs at 2.91 Å and in all at 4.12 Å. The spins form alternating (111) layers, 2.4 Å apart. DFT often gives a metal weak moments that the real one lacks, so this one's may not be real.", "This is the lowest state found from five collinear starts. The list's distances and energies, per Ti, are from rougher runs with fewer k-points, on the structure relaxed from parallel spins. With the two compared states relaxed and with the full k-points, this state lies 1.0 meV per Ti below the state without moments."]}}